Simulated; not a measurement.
{"fragment": "cyclo[C(CH3)CH2CH2CHCH]", "formula": "C6H9", "face": "Pt(111)", "about": "Part of a network of reactions for the thermal atomic layer deposition of Pt on itself. The slab was cut from the crystal at rev-vdW-DF2's lattice (a = 3.954 Å), and is 6.8 Å thick, with its lowest 50% of atoms held. In rev-vdW-DF2's tests of this slab with Cl, CO and an adatom, a finer k-mesh than the energies' moved an energy of adsorption by up to 0.02 eV (1.5%), a wider cell (where the site was the same) by 0.03 eV (1.7%), and more held layers by 0.04 eV (2.7%), where the percentages are of those energies' mean size.", "method": "Plane-wave PAW DFT. rev-vdW-DF2 made the structures and vibrations, from starts that learned potentials proposed, and r²SCAN+rVV10, optB88-vdW and RPBE are single points on those structures. optB88-vdW is close kin to rev-vdW-DF2, so their agreement shows little, and RPBE has no dispersion, so it binds large fragments too weakly. A star marks what is adsorbed. Each fragment is alone in its cell on a clean face, where a film that grows is crowded and rough. Energies are electronic, with no zero-point energy unless they say so. The slab is Pt76, with its lowest 38 atoms held, in a cell of 1.29 nm² by 25 Å, with a dipole correction. Its k-mesh is 2×2 shifted for structures and 3×3 shifted for energies, which are extrapolated from a Gaussian smearing of 0.2 eV. Each energy had a search for lower electronic states. rev-vdW-DF2's also tested for a magnet, and the other methods have spin only where it found one. Free molecules and solids were relaxed in rev-vdW-DF2 too, in cells and meshes of their own, and each method has one cutoff for them and the slab. Atoms count as bonded within 1.22 times the sum of their covalent radii plus 0.1 Å, and hollows of different stacking aren't told apart. Wavenumbers are with the slab held still, so by the reduced mass the stretch of a bond to one of its atoms is too low, by up to about half where that atom is much the lighter.", "search": "The learned potential PET-MAD relaxed 112 starts, which were made by docking it at random sites. It then tried 96 changes to the lowest. Another learned potential relaxed 144 more starts. DFT relaxed 2 of the proposed structures.", "known_errors": ["Against 9 binding energies of H, O and small molecules on Ru, Rh and Ir, derived from measurements, the mean absolute error was 0.33 eV (29% of the mean size) in rev-vdW-DF2, 0.49 (43%) in r²SCAN+rVV10, 0.33 (29%) in optB88-vdW and 0.29 (25%) in RPBE. In rev-vdW-DF2, all of them were too strong. RPBE's error is mostly that of NH₃ and two alkanes, which it binds too weakly or not at all. In rev-vdW-DF2, 7 differences between them of over 0.2 eV (0.61 on average) were 25% off, and 100% had the right sign. So rev-vdW-DF2 missed our pass mark (0.2 eV and 25%, with differences under 50% off and 85% right in sign). Trends between faces are barely tested. No measured case had a halogen, a precursor or a large ligand, or was on Mo or a compound.", "A random 75 early fragments were searched again, about three times as hard and from another seed. In rev-vdW-DF2 that found a state over 0.1 eV lower (3% of a mean formation energy) in 6 of them, by at most 0.8 eV. The larger ones among them had had about 50 to 65 starts on PET-MAD, where later ones have 112."], "first_starts_that_became_something_else_on_PET-MAD": {"cyclo[C(CH3)CCHCH2CH2]* + H*": 15, "cyclo[C(CH3)CH2CH2CCH]* + H*": 1}, "formation_energy_eV": {"reaction": "6 CH4(g) → cyclo[C(CH3)CH2CH2CHCH]* + 7.5 H2(g)", "rev-vdW-DF2": 3.86, "r²SCAN+rVV10": 4.21, "optB88-vdW": 3.89, "RPBE": 6.2, "range": "2.34 eV, 52% of their mean size (0.35 eV without RPBE)", "signs": "agree"}, "in_rev-vdW-DF2": {"bonded": "C to 1 Pt (×3)", "bonds_to_the_slab_Å": {"C5–Pt(s)": [2.14], "C6–Pt(s)": [2.15], "C8–Pt(s)": [2.11]}, "own_bonds_Å": {"C1–C5": 1.51, "C5–C6": 1.51, "C6–C8": 1.5, "C8–C10": 1.52, "C5–C13": 1.54, "C10–C13": 1.54}, "bader_charge_e": 0.14, "bader_charges_e": {"C1": 0.02, "C5": -0.03, "C6": -0.07, "C8": -0.04, "C10": 0.04, "C13": 0.02}, "work_function_eV": {"clean": 5.95, "with_it": 5.01}, "d_band_centre_of_the_bonded_atoms_when_clean_eV": -2.18, "largest_move_of_a_slab_atom_Å": 0.2, "wavenumbers_cm-1": "67 106 134 175 233 236 282 340 409 446 560 617 687 764 772 854 882 904 919 962 983 1008 1056 1094 1126 1148 1187 1208 1214 1283 1289 1343 1397 1406 1411 1422 2860 2901 2914 2915 2920 2946 2982 2994 2999", "poses_and_their_eV_above_it_on_the_structures_mesh": [["C to 1 Pt (×3)", 0.0], ["C to 1 Pt (×3)", 0.14]], "structure_Å": "C1 0.00 0.00 2.88; H2 -0.08 -0.98 2.38; H3 1.06 0.31 2.87; H4 -0.30 -0.14 3.94; C5 -0.90 1.04 2.25; C6 -2.35 0.66 2.08; H7 -2.71 -0.20 2.67; C8 -3.12 1.94 2.17; H9 -4.18 1.83 2.44; C10 -2.32 2.91 3.03; H11 -2.70 2.82 4.06; H12 -2.44 3.96 2.74; C13 -0.86 2.41 2.96; H14 -0.19 3.13 2.47; H15 -0.45 2.27 3.98; Pt(s) -0.45 1.36 0.19; Pt(s) -2.71 -0.23 0.17; Pt(s) -3.11 2.52 0.14"}, "run_times": ["a search for a fragment's poses with the learned potential PET-MAD (91 atoms): 610 s on 16 vCPUs (AMD EPYC).", "relaxations with a learned potential, and not DFT (91 atoms): 7 s on one shared H100.", "rev-vdW-DF2 relaxation of a slab, 3 runs (76 to 91 atoms): 85 to 306 s each on 16 vCPUs (Intel Xeon).", "rev-vdW-DF2 single point on a slab, with a search for lower electronic states, 3 runs (76 to 91 atoms): 26 to 571 s each on 16 vCPUs (AMD EPYC).", "r²SCAN+rVV10 single point on a slab, with a search for lower electronic states, 2 runs (76 to 91 atoms): 201 to 790 s each on 16 vCPUs (AMD EPYC, Intel Xeon).", "optB88-vdW single point on a slab, with a search for lower electronic states, 2 runs (76 to 91 atoms): 106 to 235 s each on 16 vCPUs (AMD EPYC, Intel Xeon).", "RPBE single point on a slab, with a search for lower electronic states, 2 runs (76 to 91 atoms): 88 to 96 s each on 16 vCPUs (AMD EPYC, Intel Xeon).", "rev-vdW-DF2 force constants of an adsorbate by finite differences in the DFT code, 3 runs (91 atoms): 767 to 1,388 s each on 16 vCPUs (AMD EPYC, Intel Xeon)."]}